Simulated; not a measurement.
{"formula": "BaNdGaO4", "space_group": "P2_12_12_1", "property": "point defect", "of": {"defect": "Si on Ga's site"}, "method": {"name": "HSE06 supercell at one k-point, with the atoms held where r²SCAN left them after a search in PBEsol, and corrected for its size", "program": "VASP 6.6.1, with our DFT code for the band gap and the permittivities, and pydefect 0.10.1 for the correction"}, "notes": ["Charges from +1 to −1 were calculated, in a supercell of 112 atoms whose images lie 12.2 Å apart. There, at one mean-value k-point, away from Γ, VASP relaxed twelve defect structures with PBEsol, and then, with r²SCAN, the best at each charge that the defect held. A relaxation stops, often at its first step in the second functional, once it is predicted to gain under 4 meV more in the first or 8 meV in the second, and that gain is counted. One that runs out of steps may have up to 50 meV left. The size correction (after Kumagai and Oba) uses a static permittivity of 17.2 to 19.2 by axis.", "Only the nearest neighbours are listed, so longer bonds may be left out.", "The remaining notes are on the crystal's structure and ground state.", "Nd is calculated as trivalent, with its 4f electrons held in the core, so their moment and levels are left out. Its PAW file is pslibrary's, regenerated with an added f projector that was set by agreement with VASP.", "The gap in r²SCAN is usually too narrow, but the 4f levels that are left out, above all Pr's and Tb's, can really lie inside a wide gap, and make the real one narrower still."], "caution": "Some of these results are doubtful; see the notes after them.", "structure": {"cell": {"a": 5.861, "b": 7.113, "c": 9.942}, "sites": [["Ba", "4a", 0.0058, 0.0797, 0.4211], ["Nd", "4a", 0.0136, 0.2476, 0.7996], ["Ga", "4a", 0.0134, 0.5347, 0.4172], ["O", "4a", 0.0009, 0.9017, 0.9227], ["O", "4a", 0.1648, 0.7504, 0.4707], ["O", "4a", 0.2436, 0.4469, 0.3036], ["O", "4a", 0.2445, 0.9859, 0.183]], "relaxed_in": "r²SCAN", "starting_structure": "a measured one from the Crystallography Open Database"}, "values": {"host_band_gap_eV": 5.47, "stable_charges": null, "transition_levels": [{"charges": "+1/-1", "above_valence_band_eV": null, "below_conduction_band_eV": null}]}, "ground_state": {"method": "r²SCAN", "program": "our DFT code", "energy_above_hull_meV_per_atom": 0, "magnetic_order_without_4f_moments": "none"}, "notes_on_the_results": {"notes": ["VASP then ran HSE06 on four of the defect's structures and on the perfect cell, with the atoms held. Those are the states that were stable in r²SCAN or might become so, and the hybrid hasn't tested any other charge. The valence-band top is the perfect cell's highest level, moved by r²SCAN's step from its k-point to the true top, and the gap of 5.5 eV is HSE06's by our DFT code. The 4f electrons of Nd are held in the core, so any band edge, level or trapping that they would bring is left out.", "As the Fermi level rises through the gap, the defect's charge seems to go from +1 to −1. (+1/−1) isn't settled: at a charge of 0, the study in r²SCAN, with self-interaction taken out, traps its electron, and the hybrid binds it less than that study does, and by under 0.6 eV if at all, on a structure from that study. Whatever that state's energy, the charges +1 and −1 cross 4.66 eV above the valence-band top and 0.81 eV below the conduction-band bottom, so the donor level is at least that deep. The charge of −1 may not be stable at all, since the state at a charge of 0 may lie lower.", "Counting from the valence-band top, the study from r²SCAN's energies, in the same gap, has (+1/0) at 4.48 eV; (0/−1) unsettled at 4.74 eV. That study's energy at a charge of 0 isn't plain r²SCAN's, whose self-interaction tends to spread a carrier. The trapped electron's energy is taken from its orbital, as calculated in the same structure without that carrier. Not all of that study's levels are settled.", "At a charge of +1, it has 4 O at 1.65 Å, where Ga had 4 O at 1.85 Å. At a charge of −1, it has 5 O at 1.69 to 1.79 Å, where Ga had 4 O at 1.85 Å, and one O atom has moved 1.0 Å towards the defect's site.", "With self-interaction taken out, the study in r²SCAN traps an electron 0.99 eV from the conduction-band bottom, at a charge of 0. Methods can differ by half an eV or more on such a carrier, even on one structure.", "These further numbers aren't settled. A state at a charge of 0 isn't counted, since a carrier is bound less than in r²SCAN with its self-interaction taken out. If it is counted, then by HSE06's own states, at +1, 0 and −1, the metastable (+1/0) lies 0.53 eV below the conduction-band bottom.", "HSE06 often makes so wide a gap too narrow, by a few tenths of an eV or, in the widest, by over 2 eV, so levels may lie further from one edge or both than is given, and one just inside the true gap may be missed."], "on_the_method": {"known_error": "Twenty donors' levels were 0.13 eV from measured ones on average, but the eight deeper than 0.1 eV were 0.3 off and the worst 1.2."}}, "run_times": {"this_property": ["Our DFT code, r²SCAN single point (28 atoms, 24 k-points): 18 s on 4 vCPUs (AMD EPYC).", "Our DFT code, HSE06 single point with band energies (28 atoms, 18 k-points, bands at 2 k-points): 4.8 min on 16 vCPUs (Intel Xeon).", "Our DFT code, r²SCAN single point with band energies (28 atoms, 60 k-points, bands at 4 k-points): 39 s on 4 vCPUs (AMD EPYC).", "Our DFT code, r²SCAN DFPT Γ-point phonons, permittivity and Born charges with their ground state (28 atoms, 24 k-points, 96-point k-mesh for the field's response in a reduced basis): 17 min on 16 vCPUs (AMD EPYC).", "pydefect, finite-size charge corrections, 20 runs: 2 to 4 s each on 4 vCPUs, summing to 60 s.", "Its runs, timed or not, include those on the perfect crystal, and the semilocal search for the defect's structures."]}}